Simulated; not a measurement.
{"formula": "MgCuAs", "space_group": "P6_3mc", "property": "spin–orbit splittings at the band edges", "method": {"name": "r²SCAN with spin–orbit coupling", "program": "dft", "known_error": "In our tests on 11 semiconductors with no atom heavier than tellurium, r²SCAN's split-off energies were typically 5% under the measured ones (in Carrier and Wei, arXiv:cond-mat/0403409), while its gaps are usually too narrow, and its spin splittings have had only one test against measurement (Sakano et al., arXiv:1205.3005)."}, "notes": ["The bands, and so the gap, were made self-consistent with spin–orbit coupling, with no atom moved."], "caution": "The crystal's structure or ground state is in some doubt; see the notes after the results.", "values": {"r²SCAN_gap_without_the_coupling_eV": 0.09, "r²SCAN_gap_with_the_coupling_eV": 0.0}, "structure": {"cell": {"a": 4.098, "c": 6.738}, "sites": [["Mg", "2a", 0, 0, 0], ["Cu", "2b", "1/3", "2/3", 0.1827], ["As", "2b", "1/3", "2/3", 0.7963]], "relaxed_in": "r²SCAN", "starting_structure": "a calculated one from the Alexandria database"}, "ground_state": {"method": "r²SCAN", "program": "dft", "energy_above_hull_meV_per_atom": 45, "magnetic_order": "none"}, "notes_on_the_results": {"notes": ["With the coupling any gap is under 0.05 eV in this functional, so there are no band edges to tell of.", "HSE06 with the coupling keeps a gap, of 0.23 eV.", "The remaining notes are on the crystal's structure and ground state.", "Another structure of this formula, in space group Pnma, lies 30 meV per atom below the crystal.", "In r²SCAN, a gap as narrow as this crystal's is often half the real one, or less."]}, "run_times": {"this_property": ["r²SCAN+SOC single point with band energies (6 atoms, 320 k-points, with a search for the band edges over many further k-points): 11 s on 16 vCPUs (AMD EPYC)."]}}